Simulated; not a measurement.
{"formula": "K3Li(SeO4)2", "space_group": "P-3m1", "property": "relaxed structure and formation energy", "method": {"name": "r²SCAN", "program": "dft", "known_error": "On oxides and halides in our tests, it missed measured formation enthalpies by 0.07 eV per atom and volumes by 1% on average. Its competing phases and elements may have used any of our builds. Put on one zero, their energies agreed within 0.13 meV per atom in nine of ten, but about one magnetic run in fifty ended in another state."}, "notes": ["A learned potential took the relaxation's first steps, and DFT finished it. No distortion of lower symmetry was looked for, except any that an order of spins or orbitals brings, so the crystal may be unstable against one.", "The hull is built from a list of measured and predicted phases of these elements, in the same method. Most of those were relaxed by a learned potential and then loosely by DFT, which in a few left the potential's cell as it was.", "A label such as K1 counts that element's sites, in the structure's order.", "The formation energy is relative to bcc K, bcc Li, trigonal Se and O₂ molecules.", "Our list of phases has no other structure of this formula, so none was compared.", "The gap in r²SCAN is typically 20 to 30% too narrow, by our tests."], "structure": {"cell": {"a": 5.71, "c": 7.393}, "sites": [["K", "1a", 0, 0, 0], ["K", "2d", "1/3", "2/3", 0.3348], ["Li", "1b", 0, 0, 0.5], ["Se", "2d", "1/3", "2/3", 0.7671], ["O", "2d", "1/3", "2/3", 0.9873], ["O", "6i", 0.1771, 0.8229, 0.6871]], "relaxed_in": "r²SCAN", "before_relaxation": {"source": "a calculated one from the Open Quantum Materials Database", "space_group": "P-3m1", "cell": {"a": 5.667, "c": 7.345}, "sites": [["K", "1a", 0, 0, 0], ["K", "2d", "1/3", "2/3", 0.3385], ["Li", "1b", 0, 0, 0.5], ["Se", "2d", "1/3", "2/3", 0.77], ["O", "2d", "1/3", "2/3", 0.9946], ["O", "6i", 0.1738, 0.8262, 0.6876]]}}, "values": {"formation_energy_eV_per_atom": -1.534, "energy_above_hull_meV_per_atom": 25, "cohesive_energy_eV_per_atom": 3.81, "band_gap_eV": 4.7, "gap_is_direct": true, "least_direct_gap_eV": 4.7, "density_g_per_cm3": 3.26, "volume_Å3_per_atom": 14.91, "magnetic_order": "none", "dimensions_of_bonding": 3, "is_polar": false, "nearest_neighbours_Å": {"Se–O": 1.63, "Li–O": 2.23, "K–O": 2.57}, "neighbours": {"K1": "12 O (6 at 2.90 and 6 at 3.30 Å)", "K2": "10 O (1 at 2.57, 6 at 2.86 and 3 at 3.03 Å)", "Li": "6 O at 2.23 Å [LiO₆ octahedron, angles 86 to 94°]", "Se": "4 O (1 at 1.63 and 3 at 1.65 Å) [SeO₄ tetrahedron]", "O1": "1 Se at 1.63 Å and 4 K (1 at 2.57 and 3 at 3.30 Å)", "O2": "1 Se at 1.65 Å, 1 Li at 2.23 Å and 4 K (2 at 2.86, 1 at 2.90 and 1 at 3.03 Å)"}, "shortest_distances_of_other_pairs_Å": {"K–Se": 3.2, "K–Li": 3.52}, "lowest_mixture_of_other_formulas": [{"formula": "K2SeO4", "space_group": "Pnma", "share_of_atoms": 0.5, "formation_energy_eV_per_atom": -1.55, "structure_is_from": "the Materials Project"}, {"formula": "KLiSeO4", "space_group": "Cc", "share_of_atoms": 0.5, "formation_energy_eV_per_atom": -1.569, "structure_is_from": "our own calculations"}], "energy_above_that_mixture_meV_per_atom": 25}, "notes_on_the_results": {"notes": ["Through its 6 O, Li shares corners with 6 Se. Through its 4 O, Se shares corners with 3 Li. That count leaves out K.", "No moments survive from a start with parallel spins.", "The band gap is direct, at Γ."]}, "run_times": {"relaxation_and_ground_state": ["The learned potential PET-MAD, first guess at the structure, which DFT may not use (14 atoms): 10 s on 4 vCPUs (AMD EPYC).", "r²SCAN single point, 2 runs (14 atoms): 11 s (240 k-points) and 18 s (48 k-points, spin-polarised) on 4 vCPUs (Intel Xeon).", "r²SCAN relaxation (14 atoms, 48 k-points, 5 steps): 16 s on 4 vCPUs (Intel Xeon).", "r²SCAN single point with band energies, 2 runs (14 atoms, 48 k-points): 9 s (bands at 18 k-points) and 24 s (bands at 38 k-points) on 4 vCPUs (Intel Xeon).", "Together these used 5.9 vCPU-minutes."]}}